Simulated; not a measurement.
{"formula": "HgCd3S4", "space_group": "Pmn2_1", "property": "effective masses", "method": {"name": "r²SCAN+rVV10 without spin–orbit coupling or phonons, as the bare bands' conductivity masses, averaged over each edge's carriers at 300 K", "program": "The DFT code and BoltzTraP2 26.3.1", "known_error": "In our tests against HSE06 with spin–orbit coupling, r²SCAN's mean masses were 8% off for the electrons of 12 semiconductors and 13% off for the holes of nine, which were mostly too light."}, "notes": ["A carrier's mass is the harmonic mean over directions.", "The distance to the next band is the least at one k-point, among the states within 0.1 eV of the edge.", "The remaining notes are on the crystal's structure and ground state.", "Without spin–orbit coupling, a narrow gap in r²SCAN+rVV10 of a compound of Sb, Te, Hg or Tl can be too wide as well as too narrow."], "structure": {"cell": {"a": 8.297, "b": 7.186, "c": 6.758}, "sites": [["Hg", "2a", 0, 0.1666, 0], ["Cd", "2a", 0, 0.8337, 0.4994], ["Cd", "4b", 0.2501, 0.3333, 0.4993], ["S", "2a", 0, 0.1667, 0.3787], ["S", "2a", 0, 0.8311, 0.8747], ["S", "4b", 0.2483, 0.6657, 0.3747]], "relaxed_in": "r²SCAN+rVV10", "starting_structure": "a calculated one from the Alexandria database"}, "values": {"electron_mass_mₑ": 0.14, "electron_masses_by_direction_mₑ": {"along c": 0.13, "along a": 0.14, "along b": 0.14}, "electron_density_of_states_mass_mₑ": 0.13, "effective_density_of_conduction_states_at_300_K_per_cm3": 1.2e+18, "conduction_bottom_at": "Γ", "distance_to_the_next_conduction_band_eV": 1.4, "hole_mass_mₑ": 1.1, "hole_masses_by_direction_mₑ": {"along a": 1.0, "along b": 1.0, "along c": 1.4}, "hole_density_of_states_mass_mₑ": 1.7, "effective_density_of_valence_states_at_300_K_per_cm3": 5.4e+19, "valence_top_at": "Γ", "distance_to_the_next_valence_band_eV": 0.0}, "ground_state": {"method": "r²SCAN+rVV10", "program": "dft", "energy_above_hull_meV_per_atom": 13, "magnetic_order": "none"}, "notes_on_the_results": {"notes": ["Two bands meet at the valence top."]}, "run_times": {"this_property": ["r²SCAN+rVV10 single point with band energies, 6 runs (16 atoms, 36 k-points): from 11 s (bands at 36 k-points) to 54 s (bands at 320 k-points) on 16 vCPUs (AMD EPYC), summing to 3.0 min.", "BoltzTraP2, band interpolation and Boltzmann transport (16 atoms, 5 bands, 333 irreducible k-points): 12 s on 4 vCPUs (AMD EPYC).", "Together these used 50 vCPU-minutes."]}}